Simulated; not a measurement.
{"material": "amorphous SiO₂/largely crystalline HfO₂ with an oxide layer of 50% Al and 50% Ta", "family": "dipole layers between amorphous silica and largely crystalline hafnia", "design": {"dopant": "Ta", "codopant": "Al", "share": 50}, "added_cations_1e14_per_cm2": {"Al": 3.63, "Ta": 3.63}, "method": "Learned potentials made this structure. NEP89 quenched the two films, and PET-MAD relaxed them, and then, with every mass set to 25 u, melted the middle of the stack at 5000 K, held it at 3200 K for 4.5 ps, cooled it to 1400 K in 9 ps and then to 100 K, and relaxed it. r²SCAN at 500 eV (PAW, Γ point, dipole correction) then relaxed it for up to 12 steps, towards 0.12 eV/Å. Atoms tagged 0 stayed where the potentials put them, and those tagged 2 moved as one body. The undoped stacks' and crystalline oxides' values were calculated beforehand in the DFT code, with the same PAW files. A threshold shift is the vacuum step of a blank, which is the same stack with a layer of HfO₂, less this stack's.", "check_against_measurements": "This method missed its check: for six elements, differences between mean shifts were 0.32 V off, where 0.25 was allowed and predicting no change gives 0.44. That supports a large change's direction, and not its size. The other quantities are unchecked. Measured with Al alone, in other stacks: +40 mV for each 10¹⁴/cm² (Suarez-Segovia et al., IEEE Electron Device Letters), and +0.12 V for 0.56 nm of its oxide (Zheng et al., IEEE Transactions on Electron Devices, 2022).", "limits": "There is no silicon channel, gate metal or fixed charge, and the layer was put at the interface by hand. The potentials have no explicit long-range electrostatics. PET-MAD's energies favour large dipoles more than r²SCAN's do, so it probably exaggerates differences between layers. The slab's free faces can set its gap. The melt's height is fixed by an assumed volume for each oxide, which the added thickness mostly repeats.", "note": "This is one small glass. Its step scatters from glass to glass by 0.6 to 1.2 V, depending on the layer, so only the mean of many is a prediction. A state's shares are as the DFT code divides it among the atoms, and another division would give other shares.", "zero_of_the_shifts": "The blank only adds HfO₂ to HfO₂, which should shift nothing, yet its vacuum step lies 0.26 ± 0.05 V from that of the stack with no layer, for an unknown cause. So the zero of these shifts is unsure by about that much, and those from the blank were mostly more negative than the measured ones.", "threshold_shift_of_all_cells_V": {"mean": 0.101, "standard_error": 0.066, "cells": 125, "mean_from_the_stack_with_no_layer": 0.368}, "r2SCAN": {"vacuum_step_hafnia_less_silica_eV": -1.029, "slab_gap_eV": 3.409, "highest_filled_state_shares": {"Si": 0.0, "O": 0.96, "Hf": 0.04, "Ta": 0.0, "Al": 0.0}, "lowest_empty_state_shares": {"Si": 0.0, "O": 0.34, "Hf": 0.07, "Ta": 0.57, "Al": 0.01}, "threshold_shift_V": -0.837, "largest_force_left_eV_per_angstrom": 0.11, "dopants": {"Al": {"effective_coordination_number": 3.87, "oxygen_bond_angstrom": 1.764, "share_of_its_oxygens_on_Si": 0.5, "share_of_its_oxygens_on_Hf": 0.17}, "Ta": {"effective_coordination_number": 5.14, "oxygen_bond_angstrom": 1.947, "share_of_its_oxygens_on_Si": 0.16, "share_of_its_oxygens_on_Hf": 0.58}}, "Si_O_Si_bridges": 41, "oxygens_on_one_Si": 14, "O_O_bonds": 0}, "structure_from_the_learned_potentials": {"cell_angstrom": [10.5, 10.5, 29.0], "elements": "Si O O O O Si O Si O O O O O O O O Si O O O O Si Si O Si Si Si Si O O O O O O O O O Si O O O Si Si O O O Si O Si Si Si Si O O Si O O O O O O O Si Si O O Si Si O Si O O O O O O O Hf O O O O O O Hf Hf Hf Hf Hf Hf Hf O O Hf Hf Hf Hf Hf Hf Hf Hf Hf Hf O O O O O Hf O O O Hf O O Hf O O O O O O O O O O O O O Hf O O Hf O O O O O Hf O O O O O O Ta O O O O Al O Ta Al O Ta O O Ta O O Al O Al O O O O", "tags": "000001100110010111111111100010001000000110111110011101001001010011111110221112121112121112222121111112212212211121221112221222122211222211122112111111111111111111111111", "positions_angstrom": [[9.438, 1.567, 7.269], [3.667, 6.087, 7.428], [10.252, 8.343, 5.648], [7.912, 2.169, 7.422], [0.241, 3.894, 8.55], [0.123, 6.749, 11.502], [4.082, 7.464, 14.284], [0.986, 3.529, 7.176], [6.335, 0.138, 7.183], [7.552, 0.92, 10.661], [5.691, 7.539, 12.044], [3.45, 8.221, 8.951], [4.907, 9.695, 5.291], [1.253, 1.883, 10.94], [9.073, 8.654, 8.148], [2.821, 3.481, 12.24], [3.349, 4.7, 13.133], [4.925, 0.252, 10.814], [0.745, 5.544, 10.581], [1.032, 7.082, 12.735], [3.514, 6.037, 12.215], [6.347, 6.832, 10.676], [4.181, 10.271, 12.178], [4.772, 4.353, 13.814], [10.126, 4.919, 9.579], [6.342, 1.71, 7.538], [2.511, 9.424, 8.361], [1.383, 8.343, 5.852], [2.183, 4.976, 14.341], [2.467, 2.821, 7.299], [5.47, 8.047, 7.232], [5.261, 2.635, 6.722], [8.896, 1.264, 12.978], [9.355, 0.16, 6.488], [1.267, 4.969, 6.502], [10.402, 2.577, 6.413], [9.43, 6.233, 8.888], [3.481, 10.419, 5.703], [10.253, 1.352, 8.663], [1.75, 10.283, 9.481], [5.31, 6.561, 9.48], [2.72, 5.62, 6.182], [1.287, 9.29, 15.297], [9.025, 4.081, 10.482], [5.861, 1.97, 9.087], [6.811, 5.363, 11.167], [2.009, 2.065, 12.38], [7.583, 8.795, 5.903], [6.082, 9.27, 6.368], [6.024, 1.455, 10.614], [4.11, 7.474, 12.65], [9.052, 7.702, 9.424], [2.229, 6.995, 5.418], [9.972, 0.033, 10.868], [9.071, 9.065, 6.559], [2.196, 9.582, 5.133], [1.065, 2.226, 13.685], [1.453, 8.596, 7.458], [3.56, 4.339, 5.515], [7.565, 7.714, 10.095], [3.37, 10.364, 7.343], [10.2, 7.988, 10.538], [4.518, 7.212, 8.24], [3.714, 2.834, 6.202], [8.011, 9.427, 12.26], [7.89, 4.036, 13.042], [8.631, 0.329, 11.692], [8.264, 4.876, 11.668], [3.089, 0.868, 12.617], [0.558, 0.786, 9.959], [5.839, 2.492, 11.845], [3.457, 1.497, 5.272], [0.368, 9.776, 21.841], [3.872, 2.002, 22.049], [0.054, 2.091, 18.245], [7.77, 5.103, 15.763], [6.601, 3.092, 15.014], [7.37, 0.53, 23.429], [4.118, 1.318, 18.941], [7.366, 9.776, 21.842], [2.031, 2.858, 20.145], [5.617, 3.553, 20.186], [9.169, 0.435, 19.549], [5.618, 6.937, 23.86], [7.457, 9.764, 19.788], [3.87, 0.528, 23.428], [0.346, 10.481, 18.363], [1.229, 3.408, 15.493], [0.633, 3.959, 19.122], [2.119, 8.367, 22.325], [9.119, 3.12, 22.345], [9.117, 4.494, 23.814], [2.12, 1.68, 23.865], [9.709, 0.791, 14.721], [5.619, 8.367, 22.325], [8.49, 1.972, 18.374], [3.892, 9.767, 19.64], [6.851, 10.284, 16.68], [7.316, 4.562, 19.788], [3.825, 3.319, 19.311], [1.794, 6.952, 18.808], [7.368, 5.786, 23.439], [3.868, 5.787, 23.439], [8.846, 8.326, 20.235], [9.118, 6.936, 23.86], [5.617, 9.741, 23.792], [5.628, 8.887, 20.186], [2.117, 4.494, 23.814], [5.62, 3.118, 22.346], [0.287, 8.436, 18.51], [7.722, 7.278, 14.047], [6.819, 0.783, 18.593], [0.368, 5.786, 23.438], [10.396, 5.972, 19.086], [3.867, 4.526, 21.86], [0.37, 0.53, 23.428], [2.884, 9.56, 15.679], [0.359, 10.2, 16.382], [7.185, 3.655, 17.884], [0.368, 4.528, 21.858], [5.618, 4.495, 23.813], [7.369, 4.528, 21.859], [2.562, 8.261, 20.089], [0.369, 2.005, 22.049], [9.122, 9.739, 23.793], [2.118, 6.936, 23.858], [5.354, 0.946, 16.168], [3.869, 7.25, 22.043], [0.368, 7.25, 22.041], [9.119, 8.365, 22.325], [7.533, 6.266, 18.962], [9.006, 3.477, 19.911], [2.121, 3.119, 22.345], [9.12, 1.679, 23.867], [7.368, 7.249, 22.042], [7.371, 2.004, 22.05], [7.752, 8.878, 17.993], [7.998, 10.028, 14.841], [3.594, 0.657, 16.901], [5.622, 1.679, 23.867], [2.12, 9.741, 23.793], [2.257, 10.374, 18.463], [1.067, 7.705, 15.352], [3.864, 9.775, 21.84], [9.746, 2.817, 15.296], [6.019, 4.284, 16.421], [4.614, 9.255, 17.675], [9.963, 5.432, 14.604], [0.896, 4.338, 17.177], [2.956, 7.167, 17.246], [8.659, 6.526, 15.278], [9.21, 7.27, 16.683], [6.936, 8.929, 13.716], [8.676, 4.032, 14.68], [5.348, 6.114, 16.391], [9.072, 7.373, 18.524], [4.528, 3.704, 17.422], [2.482, 5.09, 19.188], [4.373, 7.798, 16.176], [0.589, 9.998, 14.017], [5.366, 10.002, 13.272], [0.968, 6.362, 14.291], [2.414, 2.064, 16.197], [6.134, 3.357, 13.297], [3.442, 8.808, 12.033], [6.018, 8.721, 15.59], [9.188, 6.134, 12.035], [8.542, 1.011, 16.646]]}, "structure_after_r2SCAN": {"cell_angstrom": [10.5, 10.5, 29.0], "elements": "Si O O O O Si O Si O O O O O O O O Si O O O O Si Si O Si Si Si Si O O O O O O O O O Si O O O Si Si O O O Si O Si Si Si Si O O Si O O O O O O O Si Si O O Si Si O Si O O O O O O O Hf O O O O O O Hf Hf Hf Hf Hf Hf Hf O O Hf Hf Hf Hf Hf Hf Hf Hf Hf Hf O O O O O Hf O O O Hf O O Hf O O O O O O O O O O O O O Hf O O Hf O O O O O Hf O O O O O O Ta O O O O Al O Ta Al O Ta O O Ta O O Al O Al O O O O", "tags": "000001100110010111111111100010001000000110111110011101001001010011111110221112121112121112222121111112212212211121221112221222122211222211122112111111111111111111111111", "positions_angstrom": [[9.438, 1.567, 7.269], [3.667, 6.087, 7.428], [10.252, 8.343, 5.648], [7.912, 2.169, 7.422], [0.241, 3.894, 8.55], [0.178, 6.784, 11.463], [4.15, 7.479, 14.22], [0.986, 3.529, 7.176], [6.335, 0.138, 7.183], [7.598, 0.925, 10.609], [5.725, 7.569, 11.995], [3.45, 8.221, 8.951], [4.907, 9.695, 5.291], [1.302, 1.918, 10.894], [9.073, 8.654, 8.148], [2.884, 3.51, 12.165], [3.423, 4.73, 13.049], [4.977, 0.258, 10.776], [0.789, 5.574, 10.543], [1.1, 7.118, 12.685], [3.561, 6.071, 12.133], [6.374, 6.837, 10.647], [4.237, 10.293, 12.146], [4.851, 4.395, 13.718], [10.152, 4.934, 9.573], [6.342, 1.71, 7.538], [2.511, 9.424, 8.361], [1.383, 8.343, 5.852], [2.275, 5.004, 14.264], [2.467, 2.821, 7.299], [5.47, 8.047, 7.232], [5.261, 2.635, 6.722], [8.919, 1.291, 12.952], [9.355, 0.16, 6.488], [1.267, 4.969, 6.502], [10.402, 2.577, 6.413], [9.43, 6.233, 8.888], [3.481, 10.419, 5.703], [10.253, 1.352, 8.663], [1.767, 10.295, 9.474], [5.326, 6.555, 9.465], [2.72, 5.62, 6.182], [1.411, 9.324, 15.22], [9.074, 4.091, 10.491], [5.872, 1.994, 9.076], [6.858, 5.383, 11.157], [2.075, 2.097, 12.322], [7.583, 8.795, 5.903], [6.082, 9.27, 6.368], [6.07, 1.464, 10.589], [4.149, 7.503, 12.593], [9.069, 7.706, 9.418], [2.229, 6.995, 5.418], [10.026, 0.058, 10.878], [9.071, 9.065, 6.559], [2.196, 9.582, 5.133], [1.135, 2.253, 13.628], [1.453, 8.596, 7.458], [3.56, 4.339, 5.515], [7.584, 7.727, 10.077], [3.37, 10.364, 7.343], [10.235, 8.015, 10.502], [4.518, 7.212, 8.24], [3.714, 2.834, 6.202], [8.066, 9.441, 12.204], [7.962, 4.062, 13.02], [8.667, 0.356, 11.663], [8.316, 4.909, 11.656], [3.158, 0.907, 12.572], [0.588, 0.807, 9.947], [5.911, 2.494, 11.824], [3.457, 1.497, 5.272], [0.566, 9.761, 21.733], [4.07, 1.987, 21.941], [0.209, 2.097, 18.128], [7.896, 5.129, 15.719], [6.671, 3.118, 14.969], [7.569, 0.515, 23.322], [4.284, 1.334, 18.843], [7.565, 9.761, 21.735], [2.198, 2.84, 20.054], [5.823, 3.528, 20.097], [9.34, 0.436, 19.451], [5.817, 6.922, 23.753], [7.639, 9.753, 19.688], [4.068, 0.513, 23.321], [0.518, 10.48, 18.297], [1.339, 3.439, 15.428], [0.792, 3.947, 19.044], [2.317, 8.352, 22.218], [9.318, 3.105, 22.237], [9.316, 4.479, 23.707], [2.319, 1.665, 23.757], [9.802, 0.803, 14.662], [5.818, 8.352, 22.217], [8.65, 1.97, 18.274], [4.073, 9.772, 19.549], [6.976, 10.285, 16.61], [7.504, 4.555, 19.692], [4.003, 3.335, 19.271], [1.937, 6.939, 18.748], [7.567, 5.771, 23.332], [4.067, 5.772, 23.332], [9.038, 8.317, 20.123], [9.317, 6.92, 23.753], [5.816, 9.726, 23.684], [5.811, 8.884, 20.09], [2.315, 4.479, 23.706], [5.818, 3.104, 22.238], [0.46, 8.431, 18.387], [7.752, 7.255, 13.972], [6.981, 0.783, 18.522], [0.567, 5.771, 23.331], [10.539, 5.968, 19.001], [4.065, 4.512, 21.752], [0.568, 0.515, 23.321], [3.006, 9.596, 15.608], [0.505, 10.24, 16.312], [7.351, 3.65, 17.802], [0.566, 4.513, 21.751], [5.817, 4.48, 23.706], [7.568, 4.513, 21.751], [2.742, 8.258, 19.996], [0.568, 1.99, 21.942], [9.32, 9.724, 23.686], [2.316, 6.921, 23.751], [5.485, 0.949, 16.094], [4.068, 7.235, 21.936], [0.566, 7.234, 21.934], [9.318, 8.35, 22.218], [7.715, 6.248, 18.848], [9.191, 3.47, 19.821], [2.319, 3.104, 22.238], [9.318, 1.664, 23.759], [7.567, 7.234, 21.935], [7.569, 1.989, 21.943], [7.89, 8.867, 17.896], [8.102, 10.006, 14.771], [3.722, 0.7, 16.822], [5.82, 1.664, 23.76], [2.318, 9.726, 23.686], [2.421, 10.384, 18.399], [1.211, 7.736, 15.285], [4.063, 9.76, 21.733], [9.85, 2.836, 15.261], [6.161, 4.32, 16.375], [4.757, 9.253, 17.594], [10.065, 5.452, 14.527], [1.046, 4.378, 17.106], [3.074, 7.175, 17.178], [8.753, 6.55, 15.183], [9.358, 7.301, 16.559], [7.0, 8.926, 13.658], [8.782, 4.045, 14.638], [5.467, 6.148, 16.321], [9.234, 7.37, 18.405], [4.683, 3.747, 17.395], [2.638, 5.09, 19.133], [4.478, 7.816, 16.111], [0.683, 10.013, 13.945], [5.426, 10.014, 13.23], [1.067, 6.39, 14.237], [2.574, 2.119, 16.102], [6.213, 3.385, 13.256], [3.481, 8.842, 11.993], [6.113, 8.738, 15.514], [9.242, 6.17, 12.001], [8.663, 1.01, 16.55]]}, "run_times": ["melt and quench of 2 cells with the learned potential PET-MAD, 64 runs (168 atoms): 2,241 to 5,120 s each on 4 vCPUs (AMD EPYC, Intel Xeon).", "r²SCAN relaxation, 128 runs (168 atoms): 85 to 1,260 s each on 16 vCPUs (AMD EPYC, Intel Xeon).", "HSE06 single point, 3 runs (168 atoms): 426 to 1,190 s each on 16 vCPUs (AMD EPYC, Intel Xeon)."]}